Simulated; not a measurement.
{"formula": "CaPtCuGa2", "space_group": "P4/nmm", "property": "plasma frequency and Fermi velocity", "method": {"name": "r²SCAN", "program": "The DFT code and BoltzTraP2 26.3.1", "known_error": "In our tests on 28 metals, its plasma frequencies missed the measured ones by 13% in the median and were mostly too high, most of all in the magnets Fe and FeSn, at 1.7 and 2.6 times the measured."}, "notes": ["BoltzTraP2 interpolated the bands from 720 irreducible k-points. The sums over the Fermi surface are at 300 K, without spin–orbit coupling. The plasma frequency is Drude's, unscreened. All electrons are taken to have one mean free path λ, which isn't calculated. Correlations that make electrons heavier are left out."], "structure": {"origin_choice": 2, "cell": {"a": 4.29, "c": 9.921}, "sites": [["Ca", "2c", 0.25, 0.25, 0.2436], ["Pt", "2c", 0.25, 0.25, 0.637], ["Cu", "2a", 0.75, 0.25, 0], ["Ga", "2b", 0.75, 0.25, 0.5], ["Ga", "2c", 0.25, 0.25, 0.8859]], "relaxed_in": "r²SCAN", "starting_structure": "a calculated one from the Open Quantum Materials Database"}, "values": {"plasma_frequency_eV": 5.18, "rms_fermi_velocity_1e5_m_per_s": 6.64, "resistivity_times_mean_free_path_1e-16_ohm_m2": 13.2, "lowest_plasma_frequency_eV": 3.73, "highest_plasma_frequency_eV": 5.77, "resistivity_times_mean_free_path_along_best_axis_1e-16_ohm_m2": 10.5, "resistivity_times_mean_free_path_along_worst_axis_1e-16_ohm_m2": 28.0}, "ground_state": {"method": "r²SCAN", "program": "dft", "energy_above_hull_meV_per_atom": 18, "magnetic_order": "none"}, "notes_on_the_results": {"notes": ["The plasma frequency is 5.77 eV in the ab plane and 3.73 along c, with a root mean square of 5.18. On their own k-mesh, these sums have 0.42 states per eV and atom at the Fermi level.", "The resistivity times λ is 10.5 × 10⁻¹⁶ Ω m² in the ab plane and 28.0 along c, with a harmonic mean of 13.2."]}, "run_times": {"this_property": ["r²SCAN single point with band energies (10 atoms, 256 k-points, bands at 50 k-points): 18 s on 4 vCPUs (AMD EPYC).", "r²SCAN single point with band energies, 6 runs (10 atoms, 256 k-points): from 13 s (bands at 126 k-points) to 23 s (bands at 320 k-points) on 16 vCPUs (AMD EPYC), summing to 1.9 min.", "BoltzTraP2, band interpolation and Boltzmann transport, 4 runs (10 atoms, 8 bands): from 8 s (126 irreducible k-points) to 11 s (720 irreducible k-points) on 4 vCPUs (Intel Xeon), summing to 36 s.", "Together these used 35 vCPU-minutes."]}}